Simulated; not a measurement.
{"formula": "Ca6CuZn2", "space_group": "Immm", "property": "electric field gradients and quadrupole couplings", "method": {"name": "r²SCAN", "program": "dft", "known_error": "These runs use the DFT code's usual PAW data, as the ground state did."}, "notes": ["The gradients are for atoms at rest. Vzz is the tensor's principal value of largest size. A coupling is the size of eQVzz/h, for the isotope's tabulated quadrupole moment Q (Stone, IAEA, INDC(NDS)-0833, 2021). A site's number counts its element's sites in the structure's order.", "The gradients are those of the magnetic state, whose order, uneven filling of the orbitals or slight distortion can give a site a gradient or an asymmetry that the structure's symmetry forbids. Where it makes a site's atoms differ, the largest is given. An NQR line leaves out the hyperfine field of that order, which would split it."], "caution": "Some of these results are doubtful; see the notes after them.", "structure": {"cell": {"a": 10.228, "b": 10.103, "c": 10.632}, "sites": [["Ca", "8l", 0, 0.3104, 0.3349], ["Ca", "8m", 0.1846, 0, 0.2578], ["Ca", "8n", 0.1715, 0.2629, 0], ["Cu", "2a", 0, 0, 0], ["Cu", "2c", 0.5, 0.5, 0], ["Zn", "4e", 0.326, 0, 0], ["Zn", "4j", 0.5, 0, 0.3852]], "relaxed_in": "r²SCAN", "starting_structure": "a calculated one from the Alexandria database"}, "values": {"sites": {"Ca1": {"Vzz_1e21_V_per_m2": -0.46, "asymmetry": 0.74, "isotope": "43Ca", "quadrupole_coupling_size_MHz": 0.455, "highest_NQR_line_MHz": 0.092}, "Ca2": {"Vzz_1e21_V_per_m2": 1.77, "asymmetry": 0.74, "isotope": "43Ca", "quadrupole_coupling_size_MHz": 1.75, "highest_NQR_line_MHz": 0.352}, "Ca3": {"Vzz_1e21_V_per_m2": -2.69, "asymmetry": 0.08, "isotope": "43Ca", "quadrupole_coupling_size_MHz": 2.65, "highest_NQR_line_MHz": 0.568}, "Cu1": {"Vzz_1e21_V_per_m2": 2.01, "asymmetry": 0.01, "Vzz_axis": "along b", "isotope": "63Cu", "quadrupole_coupling_size_MHz": 10.7, "highest_NQR_line_MHz": 5.34}, "Cu2": {"Vzz_1e21_V_per_m2": -2.67, "asymmetry": 0.88, "Vzz_axis": "along b", "isotope": "63Cu", "quadrupole_coupling_size_MHz": 14.2, "highest_NQR_line_MHz": 7.95}, "Zn1": {"Vzz_1e21_V_per_m2": -1.96, "asymmetry": 0.14, "isotope": "67Zn", "quadrupole_coupling_size_MHz": 5.79, "highest_NQR_line_MHz": 1.73}, "Zn2": {"Vzz_1e21_V_per_m2": 0.47, "asymmetry": 1.0, "isotope": "67Zn", "quadrupole_coupling_size_MHz": 1.39, "highest_NQR_line_MHz": 0.368}}}, "ground_state": {"method": "r²SCAN", "program": "dft", "energy_above_hull_meV_per_atom": 74, "magnetic_order": "ferromagnetic"}, "notes_on_the_results": {"notes": ["At Ca1, Ca2, Ca3, Zn1 and Zn2, a coarser mesh of k-points may change the gradient by up to a quarter, or by 0.04 × 10²¹ V/m² where it is small.", "Where the asymmetry is near 1, Vzz's sign and axis say little.", "The remaining notes are on the crystal's structure and ground state.", "DFT often gives a metal weak moments that the real one lacks, so this one's may not be real."]}, "run_times": {"this_property": ["r²SCAN single point with electric field gradients (18 atoms, 7×7×7 k-mesh, spin-polarised): 5.6 min on 16 vCPUs (Intel Xeon).", "r²SCAN single point with electric field gradients on a coarser k-mesh as a check (18 atoms, 192 k-points, spin-polarised): 88 s on 16 vCPUs (Intel Xeon).", "Together these used 1.9 vCPU-hours."]}}